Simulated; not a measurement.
{"formula": "Th4SiPTe2", "space_group": "P2/m", "property": "electric field gradients and quadrupole couplings", "method": {"name": "r²SCAN+rVV10", "program": "dft", "known_error": "In our tests on 74 crystals, 83 quadrupole couplings of various elements lay typically 10% from the measured ones, and within 25% four times in five, though small ones can be far off."}, "notes": ["The gradients are for atoms at rest. Vzz is the tensor's principal value of largest size. A coupling is the size of eQVzz/h, for the isotope's tabulated quadrupole moment Q (Stone, IAEA, INDC(NDS)-0833, 2021). A site's number counts its element's sites in the structure's order.", "Spin–orbit coupling is left out, which can move the gradients at and beside Th and Te. In our tests it moved some heavy elements' by next to nothing, and Bi's in Bi₂Se₃ by over half.", "We haven't compared a gradient at Th1 and Th2 with measurement, so the known error doesn't cover it."], "caution": "Some of these results are doubtful; see the notes after them.", "values": {"sites": {"Th1": {"Vzz_1e21_V_per_m2": -4.15, "asymmetry": 0.84, "Vzz_axis": "towards a neighbouring Si", "isotope": "229Th", "quadrupole_coupling_size_MHz": 312, "highest_NQR_line_MHz": 84.7}, "Th2": {"Vzz_1e21_V_per_m2": 5.0, "asymmetry": 0.77, "Vzz_axis": "at 33° to its shortest bond (to P)", "isotope": "229Th", "quadrupole_coupling_size_MHz": 376, "highest_NQR_line_MHz": 103}, "Si": {"Vzz_1e21_V_per_m2": 0.81, "asymmetry": 0.13}, "P": {"Vzz_1e21_V_per_m2": 0.89, "asymmetry": 0.41}, "Te1": {"Vzz_1e21_V_per_m2": 2.36, "asymmetry": 0.04}, "Te2": {"Vzz_1e21_V_per_m2": 2.0, "asymmetry": 0.55}}}, "structure": {"cell": {"a": 7.361, "b": 4.269, "c": 7.758, "beta": 108.63}, "sites": [["Th", "2m", 0.2677, 0, 0.7929], ["Th", "2n", 0.2401, 0.5, 0.209], ["Si", "1a", 0, 0, 0], ["P", "1e", 0.5, 0.5, 0], ["Te", "1f", 0, 0.5, 0.5], ["Te", "1g", 0.5, 0, 0.5]], "relaxed_in": "r²SCAN+rVV10", "starting_structure": "a calculated one from the Alexandria database"}, "ground_state": {"method": "r²SCAN+rVV10", "program": "dft", "energy_above_hull_meV_per_atom": 2, "magnetic_order": "none"}, "notes_on_the_results": {"notes": ["At Si, P, Te1 and Te2, a coarser mesh of k-points may change the gradient by up to a quarter, or by 0.04 × 10²¹ V/m² where it is small.", "Where the asymmetry is near 1, Vzz's sign and axis say little."]}, "run_times": {"this_property": ["r²SCAN+rVV10 single point with electric field gradients, 2 runs (8 atoms): 27 s (864 k-points) and 40 s (1,760 k-points) on 16 vCPUs (Intel Xeon)."]}}